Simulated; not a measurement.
{"formula": "Mn2O3F", "space_group": "C2", "property": "magnetic ground state among collinear orders", "method": {"name": "r²SCAN+U (U = 1.7 eV on Mn)", "program": "dft", "known_error": "On oxides and halides with a U in our tests, it told rightly whether a magnet has a net moment or is an antiferromagnet in 158 of 184, missed measured ordered moments by 0.3 μB on average, and gave an order to 10 of 11 that really have none. Its competing phases and elements may have used any of our builds. Put on one zero, their energies agreed within 0.13 meV per atom in nine of ten, but about one magnetic run in fifty ended in another state."}, "notes": ["The moments are spins alone, and a site's is that within a sphere whose radius is about 0.4 of its atom's shortest bond.", "A label such as Mn1 counts that element's sites, in the structure's order.", "The polarisation is averaged over about 0.1 eV."], "caution": "Some of these results are doubtful; see the notes after them.", "values": {"magnetic_order": "ferromagnetic", "kind_of_order_is_decided_in_this_method": false, "net_moment_μB_per_formula_unit": 7.0, "magnetisation_T": 1.35, "site_moments_μB": {"Mn1": 2.84, "Mn2": 2.95, "Mn3": 3.4, "Mn4": 3.14, "Mn5": 2.91, "O1": -0.06, "O2": -0.15, "O3": -0.06, "O4": -0.05, "O5": -0.05, "O6": -0.05, "O7": -0.1, "F1": 0.05, "F3": 0.04}, "spin_polarisation_at_fermi_level_percent": 100, "whole_band_gap_of_the_insulating_spin_eV": 2.81, "list_of_orders": [{"order": "parallel spins", "energy_meV_per_magnetic_atom": 0}, {"order": "spins opposed in none of the Mn2–Mn5 pairs at 2.96 Å, none of the Mn3–Mn4 pairs at 2.97 Å, none of the Mn1–Mn5 pairs at 3.00 Å, half of the Mn1–Mn4 pairs at 3.45 Å, none of the Mn3–Mn5 pairs at 3.48 Å, none of the Mn1–Mn3 pairs at 3.76 Å and none of the Mn4–Mn5 pairs at 3.80 Å", "energy_meV_per_magnetic_atom": 14.8}, {"order": "spins opposed in none of the Mn2–Mn5 pairs at 2.96 Å, none of the Mn3–Mn4 pairs at 2.97 Å, all of the Mn1–Mn5 pairs at 3.00 Å, all of the Mn1–Mn4 pairs at 3.45 Å, none of the Mn3–Mn5 pairs at 3.48 Å, all of the Mn1–Mn3 pairs at 3.76 Å and none of the Mn4–Mn5 pairs at 3.80 Å", "energy_meV_per_magnetic_atom": 17.4}, {"order": "spins opposed in all of the Mn2–Mn5 pairs at 2.96 Å, all of the Mn3–Mn4 pairs at 2.97 Å, none of the Mn1–Mn5 pairs at 3.00 Å, none of the Mn1–Mn4 pairs at 3.45 Å, none of the Mn3–Mn5 pairs at 3.48 Å, none of the Mn1–Mn3 pairs at 3.76 Å and all of the Mn4–Mn5 pairs at 3.80 Å", "energy_meV_per_magnetic_atom": 44}]}, "structure": {"cell": {"a": 8.596, "b": 6.525, "c": 8.621, "beta": 92.65}, "sites": [["Mn", "2a", 0, 0, 0], ["Mn", "2b", 0, 0.4551, 0.5], ["Mn", "4c", 0.1248, 0.4711, 0.1244], ["Mn", "4c", 0.1256, 0.9884, 0.6261], ["Mn", "4c", 0.2496, 0.4519, 0.7491], ["O", "2a", 0, 0.2853, 0], ["O", "2b", 0, 0.1677, 0.5], ["O", "4c", 0.0275, 0.9764, 0.2223], ["O", "4c", 0.0285, 0.4643, 0.7202], ["O", "4c", 0.2221, 0.9786, 0.0304], ["O", "4c", 0.2226, 0.463, 0.526], ["O", "4c", 0.2476, 0.6627, 0.2506], ["F", "2a", 0, 0.6999, 0], ["F", "2b", 0, 0.7764, 0.5], ["F", "4c", 0.2399, 0.7573, 0.7424]], "relaxed_in": "r²SCAN+U (U = 1.7 eV on Mn)", "starting_structure": "a calculated one from the Materials Project"}, "ground_state": {"method": "r²SCAN+U", "program": "dft", "energy_above_hull_meV_per_atom": 44}, "notes_on_the_results": {"notes": ["By their coarse meshes of k-points, the list's energies can be several meV off.", "Another structure of this formula, one from the Materials Project in space group Amm2, lies 10 meV per atom below the crystal.", "The pairs that F bridges at over 140° are Mn–F–Mn at 3.80 Å (141°).", "This is the lowest state found from 36 collinear starts. The list's distances and energies, per Mn, are from rougher runs with fewer k-points, on the structure relaxed from parallel spins. An order that turns over less often, as with two layers up and two down, or unevenly, as with one spin in four, lies closer to parallel spins, at +14.8 meV per Mn in the rougher runs, but isn't counted as the best other state. The list leaves out further states, from +18.2 up.", "The electrons with a U may settle in several states, and this is the lowest that a search found in this cell.", "It is a half-metal, with its gap in the minority spin.", "The crystal comes out as a metal with its U, which suits insulators: a U favours moments, and an order of charges or orbitals that would open a gap can be missed."]}}